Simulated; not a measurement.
{"formula": "Ca2RhSi2", "space_group": "C2/m", "property": "relaxed structure and formation energy", "method": {"name": "r²SCAN", "program": "dft", "known_error": "On alloys and other crystals with few anions or none in our tests, it missed measured formation enthalpies by 0.05 eV per atom and volumes by 1.5% on average. Its competing phases and elements may have used any of our builds. Put on one zero, their energies agreed within 0.13 meV per atom in nine of ten, but about one magnetic run in fifty ended in another state."}, "notes": ["A learned potential took the relaxation's first steps, and DFT finished it. No distortion of lower symmetry was looked for, except any that an order of spins or orbitals brings, so the crystal may be unstable against one.", "The hull is built from a list of measured and predicted phases of these elements, in the same method. Most of those were relaxed by a learned potential and then loosely by DFT, which in a few left the potential's cell as it was.", "In our tests the cohesive energies of 22 transition metals missed by 0.4 eV per atom on average, and a compound carries its elements' errors in proportion.", "The states at the Fermi level are averaged over about 0.1 eV.", "A label such as Ca1 counts that element's sites, in the structure's order.", "The formation energy is relative to fcc Ca, fcc Rh and diamond Si.", "Our list of phases has no other structure of this formula, so none was compared."], "values": {"formation_energy_eV_per_atom": -0.761, "energy_above_hull_meV_per_atom": 49, "cohesive_energy_eV_per_atom": 4.55, "band_gap_eV": 0.0, "states_at_fermi_level_per_eV_per_atom": 0.38, "unenhanced_sommerfeld_coefficient_mJ_per_K2_per_mol_of_atoms": 0.89, "density_g_per_cm3": 3.87, "volume_Å3_per_atom": 20.56, "magnetic_order": "none", "dimensions_of_bonding": 3, "is_polar": false, "nearest_neighbours_Å": {"Rh–Si": 2.37, "Si–Si": 2.46, "Ca–Si": 2.95}, "neighbours": {"Ca1": "7 Si at 3.00 to 3.40 Å, 4 Rh (1 at 3.06, 2 at 3.14 and 1 at 3.21 Å) and 5 Ca at 3.58 to 3.82 Å", "Ca2": "6 Si at 2.95 to 3.33 Å, 2 Rh at 3.36 Å and 7 Ca at 3.52 to 3.82 Å", "Rh": "4 Si (1 at 2.37, 2 at 2.41 and 1 at 2.56 Å), 6 Ca at 3.06 to 3.36 Å and 2 Rh at 3.13 Å", "Si1": "3 Rh (1 at 2.37 and 2 at 2.41 Å), 1 Si at 2.91 Å and 5 Ca (1 at 2.95, 2 at 3.06 and 2 at 3.23 Å) [1 more Ca at 3.40 Å]", "Si2": "1 Si at 2.46 Å, 1 Rh at 2.56 Å (Si–Si–Rh 124°) and 7 Ca at 2.99 to 3.33 Å"}, "lowest_mixture_of_other_formulas": [{"formula": "CaRh2Si2", "space_group": "I4/mmm", "share_of_atoms": 0.5, "formation_energy_eV_per_atom": -1.046, "structure_is_from": "the Materials Project"}, {"formula": "Ca5Si3", "space_group": "I4/mcm", "share_of_atoms": 0.4, "formation_energy_eV_per_atom": -0.564, "structure_is_from": "the Materials Project"}, {"formula": "CaSi", "space_group": "Cmcm", "share_of_atoms": 0.1, "formation_energy_eV_per_atom": -0.609, "structure_is_from": "the Materials Project"}], "energy_above_that_mixture_meV_per_atom": 49}, "structure": {"cell": {"a": 10.837, "b": 4.269, "c": 10.256, "beta": 119.94}, "sites": [["Ca", "4i", 0.0072, 0, 0.1783], ["Ca", "4i", 0.187, 0, 0.6069], ["Rh", "4i", 0.273, 0, 0.1215], ["Si", "4i", 0.3464, 0, 0.9389], ["Si", "4i", 0.5001, 0, 0.6202]], "relaxed_in": "r²SCAN", "before_relaxation": {"source": "a calculated one from the Open Quantum Materials Database", "space_group": "C2/m", "cell": {"a": 10.818, "b": 4.294, "c": 10.283, "beta": 119.91}, "sites": [["Ca", "4i", 0.0078, 0, 0.1793], ["Ca", "4i", 0.1876, 0, 0.607], ["Rh", "4i", 0.2729, 0, 0.1225], ["Si", "4i", 0.3502, 0, 0.9398], ["Si", "4i", 0.4999, 0, 0.62]]}}, "notes_on_the_results": {"notes": ["The relaxed crystal is itself among the listed phases, one from OQMD.", "No lower state came from starting with parallel or opposed spins."]}, "run_times": {"relaxation_and_ground_state": ["The learned potential PET-MAD, first guess at the structure, which DFT may not use (10 atoms): 11 s on 4 vCPUs (AMD EPYC).", "r²SCAN single point, 2 runs (10 atoms): 9 s (160 k-points, light settings) and 13 s (48 k-points, spin-polarised) on 4 vCPUs (AMD EPYC).", "r²SCAN single point, 8 runs: from 7 s (10 atoms, 160 k-points, spin-polarised, light settings) to 16 s (20 atoms, 80 k-points, spin-polarised, light settings) on 16 vCPUs, summing to 87 s.", "r²SCAN relaxation (10 atoms, 225 k-points, 6 steps): 12 s on 16 vCPUs (AMD EPYC).", "r²SCAN single point with band energies (10 atoms, 240 k-points, bands at 315 k-points): 15 s on 16 vCPUs (AMD EPYC).", "Together these used 33 vCPU-minutes."]}}